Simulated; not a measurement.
{"material": "amorphous Sc₀.₇Ba₀.₃O₀.₈₂N₀.₃₅ on AlGaAs₂", "family": "amorphous insulators on silicon, germanium and other cubic channels", "design": {"channel": "AlGaAs2", "host": "Sc", "guest": "Ba", "share": 0.3, "nitrogen": 0.3}, "what": "one cell of amorphous Sc₀.₇Ba₀.₃O₀.₈₂N₀.₃₅", "formula": "Ba14Sc33N17O38", "method": "Quenched from the melt with the learned potential PET-MAD, which also gave the vibrations, and relaxed with its cell in r²SCAN (our DFT code). The gap with vibrations is from one snapshot, so its difference from the gap at rest is noisy. A gap is at Γ. It passes over one filled level for every 20 anions, and up to as many empty ones that are spread over fewer than ten atoms. Our DFT code is version 0.2.0, and VASP is version 6.6.1, in our patched build r10. PET-MAD gives forces in two ways, as the gradient of its energy and by a quicker direct prediction, which needn't agree with it. This cell was quenched with the gradient, and the glasses in the method's own check against measurements with the direct forces. The optical permittivity is from r²SCAN in VASP.", "check_against_measurements": {"summary": "This method failed its check, against internal photoemission from one group on 12 channels and photoemission from seven groups on silicon. Between channels, a change in the insulator's conduction edge over the channel's valence edge was 0.68 eV off (root mean square), where 0.5 was allowed and predicting no change gives 0.70. A change of insulator was 0.69 eV off for electrons, against 0.64, and 0.87 for holes, against 0.92. Without silica, both were about twice as far off as predicting no change. Against internal photoemission, the conduction edges of insulators other than silica lay 0.5 eV too low on silicon, on average, and 0.5 eV too high on germanium. Barriers for holes were 0.7 eV too high on average, and Al₂O₃'s and HfO₂'s on silicon 0.9 to 2.3 eV too high. Nine of the alloy channels weren't compared, SiGe among them. The channel's gap, which the barrier for electrons subtracts, is unchecked, as are the density, the permittivity and the bonds.", "properties": {}}, "caveats": ["By our own rule, a cell is partly crystallised if its cations' strongest Bragg peak is over half a perfect crystal's. Glassy ones have 0.15 to 0.4 of it, and some lie between.", "The hybrid's gaps of these glasses can miss those of real films by about 2 eV either way. Silica's is 9.9 eV against a measured 8.9 (Afanas'ev and Stesmans, 2000)."], "quench_ps": 13.8, "partly_crystallised": false, "density_g_cm3": 4.241, "optical_permittivity_zz": 4.492, "gap_ev": {"r2scan": 2.864, "hse06": 3.592, "dielectric_dependent_pbe0": 4.116, "dielectric_dependent_pbe0_with_vibrations": 3.819}, "cations": {"Ba": {"anions_around": 5.857, "median_bond_angstrom": 2.756}, "Sc": {"anions_around": 4.758, "median_bond_angstrom": 2.092}}, "largest_force_left_ev_angstrom": 0.05, "structure_from_learned_potential": {"lattice_angstrom": [[11.889, 0.0, 0.0], [0.0, 11.889, 0.0], [0.0, 0.0, 11.889]], "sites_fractional": [["N", 0.8945, 0.107, 0.7797], ["Ba", 0.3052, 0.9288, 0.7079], ["Sc", 0.5198, 0.2342, 0.6948], ["Sc", 0.1321, 0.4026, 0.0163], ["Ba", 0.4477, 0.1784, 0.044], ["Sc", 0.0084, 0.2921, 0.565], ["O", 0.7478, 0.5381, 0.7775], ["Ba", 0.2912, 0.2014, 0.5049], ["O", 0.6067, 0.3478, 0.585], ["O", 0.6545, 0.1272, 0.7557], ["Sc", 0.0366, 0.09, 0.3857], ["O", 0.1756, 0.7542, 0.3118], ["O", 0.4559, 0.5566, 0.9129], ["O", 0.4642, 0.0823, 0.6489], ["Sc", 0.03, 0.0558, 0.6892], ["Sc", 0.502, 0.824, 0.0488], ["O", 0.146, 0.0196, 0.8115], ["N", 0.6089, 0.7169, 0.1495], ["Sc", 0.9278, 0.9431, 0.2044], ["N", 0.0823, 0.4556, 0.5869], ["O", 0.673, 0.153, 0.0268], ["Sc", 0.1037, 0.8581, 0.4885], ["O", 0.8313, 0.6697, 0.2751], ["Sc", 0.5462, 0.0044, 0.5053], ["N", 0.8553, 0.3156, 0.6606], ["O", 0.0051, 0.7846, 0.1462], ["Sc", 0.093, 0.3798, 0.2803], ["O", 0.0257, 0.4441, 0.8577], ["O", 0.2687, 0.7705, 0.8401], ["O", 0.1707, 0.0148, 0.4554], ["Sc", 0.4629, 0.436, 0.5552], ["Sc", 0.3893, 0.4142, 0.8322], ["Sc", 0.5871, 0.8415, 0.2781], ["N", 0.8537, 0.5874, 0.0391], ["O", 0.0177, 0.6969, 0.4952], ["O", 0.7182, 0.8658, 0.7308], ["O", 0.5245, 0.8862, 0.8864], ["Sc", 0.2481, 0.6655, 0.1804], ["N", 0.2227, 0.3211, 0.1722], ["Sc", 0.8848, 0.5117, 0.2051], ["Sc", 0.8626, 0.4947, 0.892], ["O", 0.4039, 0.3687, 0.4103], ["N", 0.4937, 0.6037, 0.5562], ["O", 0.4531, 0.8063, 0.3669], ["O", 0.8139, 0.336, 0.9242], ["Sc", 0.1485, 0.1716, 0.1156], ["Ba", 0.8629, 0.9111, 0.8777], ["O", 0.2588, 0.7814, 0.5512], ["Sc", 0.3641, 0.3933, 0.2458], ["Sc", 0.8005, 0.0095, 0.4153], ["Ba", 0.5762, 0.6784, 0.7652], ["O", 0.9276, 0.1052, 0.5324], ["Sc", 0.0022, 0.7215, 0.311], ["Sc", 0.7959, 0.154, 0.6434], ["N", 0.9524, 0.9023, 0.374], ["Ba", 0.8675, 0.2358, 0.1229], ["O", 0.341, 0.7658, 0.0784], ["O", 0.2566, 0.0906, 0.0193], ["Sc", 0.7462, 0.4413, 0.6379], ["Sc", 0.5873, 0.9609, 0.7527], ["N", 0.382, 0.3422, 0.6754], ["N", 0.1722, 0.5854, 0.0415], ["N", 0.5276, 0.9533, 0.1604], ["N", 0.7983, 0.8999, 0.0884], ["Sc", 0.0151, 0.6647, 0.0254], ["Ba", 0.3178, 0.9481, 0.2846], ["O", 0.674, 0.8909, 0.4212], ["O", 0.0555, 0.0611, 0.2058], ["Ba", 0.1056, 0.6849, 0.7204], ["O", 0.2637, 0.3299, 0.906], ["Sc", 0.4291, 0.7559, 0.5223], ["Ba", 0.1699, 0.8921, 0.9869], ["Sc", 0.9669, 0.5369, 0.4849], ["Ba", 0.6071, 0.4899, 0.0588], ["Ba", 0.6449, 0.5794, 0.361], ["Ba", 0.615, 0.2479, 0.3499], ["N", 0.0612, 0.2267, 0.9764], ["O", 0.2594, 0.5308, 0.7941], ["N", 0.0994, 0.2339, 0.7099], ["Sc", 0.1569, 0.4055, 0.7342], ["Ba", 0.2346, 0.5821, 0.4548], ["O", 0.6854, 0.1017, 0.5127], ["N", 0.7934, 0.0729, 0.2623], ["Sc", 0.184, 0.175, 0.8714], ["N", 0.0244, 0.5374, 0.3225], ["N", 0.0675, 0.2576, 0.3983], ["O", 0.7992, 0.5505, 0.5213], ["O", 0.5016, 0.3412, 0.1728], ["Ba", 0.8199, 0.7819, 0.5603], ["Sc", 0.3019, 0.6356, 0.9261], ["O", 0.4524, 0.0827, 0.3999], ["O", 0.5377, 0.3002, 0.8616], ["O", 0.5078, 0.867, 0.621], ["Sc", 0.6919, 0.2271, 0.8846], ["O", 0.7511, 0.4208, 0.2419], ["O", 0.9987, 0.3972, 0.14], ["Sc", 0.7785, 0.7317, 0.1234], ["Sc", 0.9536, 0.2627, 0.8249], ["Sc", 0.6887, 0.0199, 0.1312], ["O", 0.0093, 0.7551, 0.8916], ["O", 0.3371, 0.5551, 0.2608], ["O", 0.0334, 0.8901, 0.6358]]}, "structure_after_r2scan": {"lattice_angstrom": [[11.791, 0.235, -0.047], [0.235, 11.969, -0.083], [-0.047, -0.083, 11.804]], "sites_fractional": [["N", 0.8897, 0.116, 0.7787], ["Ba", 0.3096, 0.927, 0.7148], ["Sc", 0.5197, 0.2316, 0.6938], ["Sc", 0.1347, 0.4022, 0.0181], ["Ba", 0.4489, 0.1783, 0.0423], ["Sc", 0.0082, 0.294, 0.5644], ["O", 0.7438, 0.5413, 0.7761], ["Ba", 0.2892, 0.2022, 0.505], ["O", 0.6074, 0.3418, 0.5868], ["O", 0.6549, 0.1234, 0.7522], ["Sc", 0.0335, 0.0899, 0.3849], ["O", 0.1741, 0.7529, 0.3278], ["O", 0.456, 0.5517, 0.9147], ["O", 0.4611, 0.082, 0.6481], ["Sc", 0.0292, 0.0582, 0.6865], ["Sc", 0.4921, 0.831, 0.0461], ["O", 0.1427, 0.0196, 0.8127], ["N", 0.604, 0.7216, 0.1403], ["Sc", 0.9347, 0.9392, 0.2023], ["N", 0.0838, 0.4516, 0.5863], ["O", 0.6809, 0.1476, 0.0237], ["Sc", 0.1032, 0.8575, 0.4905], ["O", 0.829, 0.6752, 0.2719], ["Sc", 0.5444, 0.0015, 0.5014], ["N", 0.8558, 0.3207, 0.6578], ["O", 0.021, 0.7798, 0.1505], ["Sc", 0.0953, 0.3795, 0.283], ["O", 0.0264, 0.4403, 0.8599], ["O", 0.2756, 0.7682, 0.8451], ["O", 0.1662, 0.0137, 0.4636], ["Sc", 0.4636, 0.4349, 0.5554], ["Sc", 0.3904, 0.4107, 0.8353], ["Sc", 0.5848, 0.8429, 0.2741], ["N", 0.8565, 0.5895, 0.0369], ["O", 0.0145, 0.6965, 0.5002], ["O", 0.7167, 0.8595, 0.7374], ["O", 0.512, 0.8952, 0.8822], ["Sc", 0.243, 0.6704, 0.1866], ["N", 0.2274, 0.3193, 0.1733], ["Sc", 0.887, 0.5157, 0.2038], ["Sc", 0.8624, 0.4948, 0.8897], ["O", 0.4067, 0.3688, 0.408], ["N", 0.4973, 0.6007, 0.5562], ["O", 0.4535, 0.8101, 0.3677], ["O", 0.8094, 0.34, 0.9249], ["Sc", 0.1482, 0.1719, 0.1195], ["Ba", 0.8689, 0.9153, 0.8711], ["O", 0.2609, 0.78, 0.5585], ["Sc", 0.3666, 0.3979, 0.2425], ["Sc", 0.8017, 0.0061, 0.4134], ["Ba", 0.5698, 0.6815, 0.7703], ["O", 0.9255, 0.1087, 0.53], ["Sc", 0.9993, 0.7221, 0.3161], ["Sc", 0.7933, 0.1624, 0.6374], ["N", 0.9524, 0.9008, 0.3742], ["Ba", 0.8642, 0.2405, 0.1282], ["O", 0.3334, 0.7739, 0.0899], ["O", 0.2579, 0.0894, 0.0223], ["Sc", 0.7415, 0.4457, 0.6345], ["Sc", 0.5859, 0.9621, 0.7508], ["N", 0.3786, 0.3452, 0.6735], ["N", 0.1754, 0.5798, 0.0462], ["N", 0.5274, 0.9581, 0.1584], ["N", 0.806, 0.8964, 0.0845], ["Sc", 0.018, 0.6636, 0.0254], ["Ba", 0.3102, 0.9503, 0.2825], ["O", 0.6747, 0.8931, 0.4149], ["O", 0.063, 0.0542, 0.2055], ["Ba", 0.1109, 0.6885, 0.7192], ["O", 0.2656, 0.3239, 0.9042], ["Sc", 0.4297, 0.7551, 0.5211], ["Ba", 0.1661, 0.895, 0.9892], ["Sc", 0.9671, 0.5386, 0.4865], ["Ba", 0.6141, 0.4815, 0.0501], ["Ba", 0.6377, 0.5782, 0.3532], ["Ba", 0.6096, 0.244, 0.3513], ["N", 0.0609, 0.2265, 0.978], ["O", 0.2558, 0.5283, 0.7997], ["N", 0.1004, 0.2321, 0.7095], ["Sc", 0.1611, 0.4013, 0.7351], ["Ba", 0.2368, 0.5816, 0.4592], ["O", 0.6811, 0.099, 0.5118], ["N", 0.7992, 0.0713, 0.2603], ["Sc", 0.1854, 0.1717, 0.8737], ["N", 0.0271, 0.5395, 0.3238], ["N", 0.0641, 0.2549, 0.3935], ["O", 0.797, 0.55, 0.5169], ["O", 0.5066, 0.3428, 0.1706], ["Ba", 0.81, 0.7785, 0.5601], ["Sc", 0.3009, 0.6313, 0.9301], ["O", 0.4485, 0.0832, 0.3968], ["O", 0.5393, 0.2974, 0.8616], ["O", 0.5118, 0.866, 0.6162], ["Sc", 0.6993, 0.2208, 0.8817], ["O", 0.7548, 0.4262, 0.2369], ["O", 0.0012, 0.3965, 0.1415], ["Sc", 0.7747, 0.7325, 0.1177], ["Sc", 0.9539, 0.2668, 0.8259], ["Sc", 0.6925, 0.0168, 0.1293], ["O", 0.0143, 0.7548, 0.8932], ["O", 0.3392, 0.5597, 0.2645], ["O", 0.0272, 0.8921, 0.638]]}, "run_times": ["r²SCAN and HSE06 on the channel's crystal in our DFT code (8 atoms): 41 s on 16 vCPUs (AMD EPYC).", "melt and quench of the insulator on the channel with PET-MAD, 10 runs (229 atoms): 680 to 1,162 s each on 16 vCPUs (AMD EPYC, Intel Xeon).", "r²SCAN relaxation of the stack in our DFT code, 10 runs (229 atoms): 217 to 605 s each on 16 vCPUs (AMD EPYC, Intel Xeon).", "melt, quench and vibrations of the glass with PET-MAD, on its energy's gradient, 6 runs (102 atoms): 3,028 to 4,503 s each on 4 vCPUs (AMD EPYC).", "r²SCAN relaxation of the glass in our DFT code, 6 runs (102 atoms): 154 to 413 s each on 16 vCPUs (AMD EPYC).", "levels of the glass in our DFT code, once with HSE06 and twice with dielectric-dependent PBE0, 6 runs (102 atoms): 283 to 352 s each on 16 vCPUs (AMD EPYC)."]}